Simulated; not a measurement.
{"formula": "Cd7ZnTe8", "space_group": "F-43m", "property": "phonon spectrum", "method": {"name": "harmonic phonons by finite displacements in r²SCAN+rVV10", "program": "The DFT code for the forces and phonopy 4.13 for the interpolation, with our own scripts for the force constants and sums", "known_error": "In our tests of r²SCAN on insulators without moments, the highest optical frequency at Γ, without any longitudinal shift, was typically 1.3% from the measured one (91 crystals) and the entropy at 298 K 1.2% (62), with nine in ten within about 6 and 4%, but one soft polar mode was 30% too low."}, "notes": ["The force constants are from frozen waves at 3 distinct wavevectors, on a superlattice that is at least 18 Å across.", "The LO–TO splitting is from Born charges and ε∞ found by perturbation theory with r²SCAN.", "The optical frequencies at Γ are without the shift of the longitudinal modes.", "The sums over the modes are given whether or not the crystal survives to each temperature, and leave out anharmonicity and thermal expansion.", "An instability between the calculated wavevectors could be missed, as could a weak one to a uniform strain.", "The Debye temperature is that of a Debye spectrum with the same mean frequency, and can lie far from the usual one, which rests on the sound waves.", "The dispersion's lines are in the reciprocal axes of the conventional cell, and run from Γ up to the wave that doubles the primitive cell. A point with * is interpolated, which is least sure for the lowest branches, and can make a real mode imaginary. At ζ = 0 the longitudinal modes have their shift for that direction.", "The values leave out spin–orbit coupling.", "The remaining notes are on the crystal's structure and ground state.", "Without spin–orbit coupling, a narrow gap in r²SCAN+rVV10 of a compound of Sb, Te, Hg or Tl can be too wide as well as too narrow.", "With spin–orbit coupling a gap in r²SCAN+rVV10 is usually too narrow, so it needn't be nearer the real one than the gap without."], "caution": "The crystal's structure or ground state is in some doubt; see the notes after the results.", "values": {"has_imaginary_modes": false, "highest_frequency_cm-1": 174, "optical_frequencies_at_gamma_cm-1": [27, 27, 27, 27, 27, 27, 28, 28, 33, 33, 33, 39, 39, 39, 107, 112, 112, 112, 131, 131, 131, 134, 134, 134, 142, 142, 142, 145, 145, 146, 146, 146, 147, 149, 149, 149, 152, 152, 152, 153, 153, 153, 158, 158, 158], "highest_longitudinal_frequency_at_gamma_cm-1": 174, "frequencies_at_zone_boundary_cm-1": {"L": [24, 24, 24, 24, 33, 33, 33, 34, 38, 38, 46, 47, 47, 50, 50, 54, 73, 75, 104, 105, 106, 106, 109, 109, 139, 139, 139, 141, 141, 144, 144, 144, 146, 146, 146, 151, 151, 151, 155, 155, 155, 156, 156, 158, 158, 158, 162, 170], "X": [31, 31, 33, 33, 33, 33, 36, 36, 44, 44, 48, 48, 48, 53, 54, 54, 75, 78, 93, 96, 96, 98, 122, 123, 123, 124, 140, 142, 142, 143, 145, 145, 145, 146, 149, 149, 152, 152, 155, 155, 155, 155, 158, 159, 159, 161, 161, 172]}, "dispersion_cm-1": {"(ζ, 0, 0)": {"ζ = 0": [0, 0, 0, 27, 27, 27, 27, 27, 27, 28, 28, 33, 33, 33, 39, 39, 39, 107, 112, 112, 112, 131, 131, 131, 134, 134, 134, 142, 142, 145, 145, 145, 145, 145, 147, 147, 149, 149, 152, 152, 152, 152, 153, 153, 154, 158, 158, 174], "ζ = 1/2*": [20, 20, 30, 30, 30, 30, 36, 36, 36, 38, 39, 39, 39, 40, 46, 46, 46, 100, 104, 104, 105, 108, 126, 127, 129, 129, 141, 142, 142, 144, 146, 146, 146, 146, 150, 150, 150, 151, 151, 152, 155, 155, 156, 156, 157, 157, 159, 172], "ζ = 1": [31, 31, 33, 33, 33, 33, 36, 36, 44, 44, 48, 48, 48, 53, 54, 54, 75, 78, 93, 96, 96, 98, 122, 123, 123, 124, 140, 142, 142, 143, 145, 145, 145, 146, 149, 149, 152, 152, 155, 155, 155, 155, 158, 159, 159, 161, 161, 172]}, "(ζ, ζ, 0)": {"ζ = 0": [0, 0, 0, 27, 27, 27, 27, 27, 27, 28, 28, 33, 33, 33, 39, 39, 39, 107, 112, 112, 112, 131, 131, 131, 134, 134, 134, 142, 142, 145, 145, 145, 145, 145, 147, 147, 149, 149, 152, 152, 152, 152, 153, 153, 154, 158, 158, 174], "ζ = 1/2*": [19, 30, 31, 33, 36, 36, 36, 37, 38, 40, 41, 42, 46, 47, 48, 51, 58, 89, 92, 105, 106, 107, 110, 120, 131, 137, 139, 142, 142, 145, 145, 145, 147, 147, 148, 150, 151, 152, 153, 154, 156, 156, 156, 157, 157, 159, 160, 170], "ζ = 1": [31, 31, 33, 33, 33, 33, 36, 36, 44, 44, 48, 48, 48, 53, 54, 54, 75, 78, 93, 96, 96, 98, 122, 123, 123, 124, 140, 142, 142, 143, 145, 145, 145, 146, 149, 149, 152, 152, 155, 155, 155, 155, 158, 159, 159, 161, 161, 172]}, "(ζ, ζ, ζ)": {"ζ = 0": [0, 0, 0, 27, 27, 27, 27, 27, 27, 28, 28, 33, 33, 33, 39, 39, 39, 107, 112, 112, 112, 131, 131, 131, 134, 134, 134, 142, 142, 145, 145, 145, 145, 145, 147, 147, 149, 149, 152, 152, 152, 152, 153, 153, 154, 158, 158, 174], "ζ = 1/4*": [14, 14, 27, 27, 30, 30, 30, 34, 37, 37, 37, 38, 38, 40, 43, 43, 47, 98, 105, 108, 108, 118, 119, 119, 138, 138, 138, 141, 141, 145, 145, 145, 146, 146, 146, 151, 151, 151, 152, 153, 153, 155, 155, 156, 157, 157, 158, 172], "ζ = 1/2": [24, 24, 24, 24, 33, 33, 33, 34, 38, 38, 46, 47, 47, 50, 50, 54, 73, 75, 104, 105, 106, 106, 109, 109, 139, 139, 139, 141, 141, 144, 144, 144, 146, 146, 146, 151, 151, 151, 155, 155, 155, 156, 156, 158, 158, 158, 162, 170]}}, "density_of_states": {"bin_width_cm-1": 10, "percent_of_modes": [0, 1, 5, 14, 11, 4, 1, 1, 2, 3, 5, 4, 2, 6, 18, 22, 3, 1]}, "mean_frequency_cm-1": 104, "mean_frequency_by_element_cm-1": {"Cd": 96, "Zn": 126, "Te": 108}, "debye_temperature_of_the_mean_frequency_K": 200, "widest_gap_cm-1": 7, "branch_groups": [{"branches": 47, "range_cm-1": [0, 162], "kinetic_energy_percent": {"Te": 50, "Cd": 44}}, {"branches": 1, "range_cm-1": [169, 174], "kinetic_energy_percent": {"Zn": 47, "Te": 39, "Cd": 14}}], "zero_point_energy_meV_per_atom": 19.3, "vibrational_free_energy_meV_per_atom": {"50 K": 17, "100 K": 9, "200 K": -23, "298 K": -66, "600 K": -242, "1000 K": -536}, "vibrational_entropy_J_per_K_mol_atoms": {"50 K": 10.2, "100 K": 21.9, "200 K": 37.3, "298 K": 46.9, "600 K": 64.1, "1000 K": 76.7}, "isochoric_heat_capacity_J_per_K_mol_atoms": {"50 K": 12.9, "100 K": 20.2, "200 K": 23.6, "298 K": 24.3, "600 K": 24.8, "1000 K": 24.9}, "isochoric_specific_heat_at_298_K_J_per_g_K": 0.208, "mean_on_site_force_constant_N_per_m": {"Cd": 78, "Zn": 70, "Te": 107}, "rms_displacement_along_one_axis_at_298_K_Å": {"Cd": 0.158, "Zn": 0.145, "Te": 0.135}, "rms_displacement_along_one_axis_at_0_K_Å": {"Cd": 0.049, "Zn": 0.053, "Te": 0.043}}, "structure": {"cell": {"a": 12.924}, "sites": [["Cd", "4a", 0, 0, 0], ["Cd", "24g", 0.0015, 0.25, 0.25], ["Zn", "4b", 0.5, 0.5, 0.5], ["Te", "16e", 0.3804, 0.3804, 0.3804], ["Te", "16e", 0.8749, 0.8749, 0.8749]], "relaxed_in": "r²SCAN+rVV10", "starting_structure": "an ordered model of a disordered alloy, made by putting other elements into a structure from the Materials Project or the Crystallography Open Database and relaxing it with the learned potential PET-OMat"}, "ground_state": {"method": "r²SCAN+rVV10", "program": "dft", "energy_above_hull_meV_per_atom": 7, "magnetic_order": "none"}, "notes_on_the_results": {"notes": ["The zone's boundary is listed only where a wave doubles the cell. The softest mode there has 50% of its kinetic energy on Te and 49% on Cd, and moves the atoms mostly across the wavevector. Cd moves furthest.", "The remaining notes are on the crystal's structure and ground state.", "The ground state's band edges weren't searched for again with spin–orbit coupling, so its gap with that may be too wide."]}, "run_times": {"this_property": ["r²SCAN+rVV10 single point (16 atoms, 4×4×4 k-mesh): 29 s on 4 vCPUs (AMD EPYC).", "r²SCAN+rVV10 single point, 26 runs: from 26 s (16 atoms, 4×4×4 k-mesh) to 85 s (32 atoms, 32 k-points) on 16 vCPUs (AMD EPYC), summing to 27 min.", "r²SCAN DFPT permittivity and Born charges with their ground state (16 atoms, 4×4×4 k-mesh, further k-points of its own for the field's response): 60 s on 16 vCPUs (AMD EPYC).", "phonopy, phonon spectrum and thermal properties from given force constants (16 atoms): 3 s on 4 vCPUs (AMD EPYC).", "phonopy, phonon density of states from given force constants (16 atoms): 2 s on 4 vCPUs (AMD EPYC).", "phonopy, phonon dispersion from given force constants (16 atoms): 2 s on 4 vCPUs (AMD EPYC).", "Together these used 7.5 vCPU-hours."]}}